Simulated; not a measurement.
{"formula": "Pt2FeAl", "space_group": "P4/mmm", "property": "magnetic ground state among collinear orders", "method": {"name": "r²SCAN", "program": "dft", "known_error": "On metals of V to Ni other than oxides and halides in our tests, it told rightly whether a magnet has a net moment or is an antiferromagnet in 82 of 96, made strong magnets' net moments 14% too large on average, and gave moments to 13 of 22 that have no magnetic order. Its competing phases and elements may have used any of our builds. Put on one zero, their energies agreed within 0.13 meV per atom in nine of ten, but about one magnetic run in fifty ended in another state."}, "notes": ["The moments are spins alone, and a site's is that within a sphere whose radius is about 0.4 of its atom's shortest bond.", "The values with spin–orbit coupling rest on a further run, with no atom moved and the spins started along c. All the others leave it out.", "r²SCAN puts the magnetic metals Cr, Fe and Co too low in energy beside many of their compounds, so one that has been made can seem unstable, most of all where that element is among its competing phases.", "Plain r²SCAN's moments in the antiferromagnetic metals that we tested were about right where the measured ones are large, but 1 to 2 μB too high where those are about 2 μB or less. Plain r²SCAN also gives moments, small or large, to many metals that have no magnetic order."], "caution": "Some of these results are doubtful; see the notes after them.", "values": {"magnetic_order": "antiferromagnetic", "kind_of_order_is_decided_in_this_method": false, "net_moment_μB_per_formula_unit": 0.0, "site_moments_μB": {"Pt": [0.22, -0.22], "Fe": [3.31, -3.31]}, "with_spin_orbit": {"sizes_of_spin_moments_μB": {"Pt": 0.21, "Fe": 3.31}}, "without_it_on_the_same_k_points": {"sizes_of_spin_moments_μB": {"Pt": 0.22, "Fe": 3.31}}, "list_of_orders": [{"order": "the ground state's order (spins opposed in none of the Fe–Fe pairs at 2.80 Å and all at 7.19 Å)", "energy_meV_per_magnetic_atom": -1.3}, {"order": "parallel spins", "energy_meV_per_magnetic_atom": 0}, {"order": "spins opposed in none of the Fe–Fe pairs at 2.80 Å and half at 7.19 Å", "energy_meV_per_magnetic_atom": 2.0}, {"order": "spins opposed in 1/4 of the Fe–Fe pairs at 2.80 Å and none at 7.19 Å", "energy_meV_per_magnetic_atom": 73}, {"order": "spins opposed in all of the Fe–Fe pairs at 2.80 Å and none at 7.19 Å", "energy_meV_per_magnetic_atom": 255}]}, "structure": {"cell": {"a": 2.795, "c": 7.213}, "sites": [["Pt", "2g", 0, 0, 0.2606], ["Fe", "1c", 0.5, 0.5, 0], ["Al", "1d", 0.5, 0.5, 0.5]], "relaxed_in": "r²SCAN", "starting_structure": "a calculated one from the Alexandria database"}, "ground_state": {"method": "r²SCAN", "program": "dft", "energy_above_hull_meV_per_atom": 25}, "notes_on_the_results": {"notes": ["By their coarse meshes of k-points, the list's energies can be several meV off.", "The magnetic order is undecided, since the lowest states are too close to rank with confidence. One of them has a net moment of 3.6 μB per formula unit, and the values are for another. Spins are parallel out to 6.25 Å, and opposed in all of the Fe–Fe pairs at 7.21 Å and in all at 7.74 Å. The spins form alternating (001) layers, 7.2 Å apart.", "This is the lowest state found from ten collinear starts. The list's distances and energies, per Fe, are from rougher runs with fewer k-points, on the structure relaxed from parallel spins. With the two compared states relaxed and with the full k-points, this state lies 3.6 meV per Fe below parallel spins. The list leaves out further states, from +138 up."]}}